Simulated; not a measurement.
{"formula": "NaLuPd6O8", "space_group": "Pm-3", "property": "orbital make-up of the electronic states", "method": {"name": "r²SCAN, with Löwdin's projections of the states", "program": "our DFT code", "known_error": "In our tests on 61 crystals, our DFT code and VASP agreed within 0.05 eV on a centre and 1 point on a share nine times in ten, but another choice of orbitals often changes a share by 10 to 60% of itself, and typically moves a centre by 0.1 eV, or by 0.3 for an early metal's d and 0.7 for a metal's p."}, "notes": ["Our DFT code projects the states on free atoms' orbitals, made orthogonal by Löwdin's method, and our own script averages over energy, so counts and shares are approximate.", "A shell's centre is the mean energy of the middle 80% of its filled states, over all its element's atoms, and its marks are the means around their 10% and 90% points. Its count includes its share of the bonds, so a formally empty shell has one too.", "What a shell has below the lowest energy that is counted, as in the 2s bands of N, O and F, is left out, so its count can be short.", "Energies are from the Fermi level, and states are counted down to −12 eV. A shell may have gaps between its marks, so its centre is a mean and needn't be a level. Weight in a distant band can pull a mark far out, and the centre too.", "Densities of states are of both spins, and are converged to about 5%, except beside narrow peaks and in dips. Those at the Fermi level are averaged over about 0.1 eV, so beside a steep edge they take in its tail.", "The rest of the states lies in shells that aren't named, such as most elements' outer s, or in no orbital, as between the atoms. Most metals' empty p shells aren't projected on, so their neighbours' counts and shares take in part of that weight.", "The d shell of Lu is wide enough to take in part of the neighbours' states, so its weight in the filled states and at the Fermi level can be too high.", "r²SCAN puts Lu's filled 4f levels too high, so their centre is too shallow.", "These states are calculated without spin–orbit coupling, which would split Lu 4f."], "caution": "The crystal's structure or ground state is in some doubt; see the notes after the results.", "structure": {"cell": {"a": 5.743}, "sites": [["Na", "1a", 0, 0, 0], ["Lu", "1b", 0.5, 0.5, 0.5], ["Pd", "6f", 0.2501, 0, 0.5], ["O", "8i", 0.2615, 0.2615, 0.2615]], "relaxed_in": "r²SCAN", "starting_structure": "a calculated one from the Materials Project"}, "values": {"filled_shells": {"Lu 5d": {"electrons_per_atom": 1.2, "centre_eV": -5.03, "lower_mark_eV": -7.4, "upper_mark_eV": -1.8}, "Lu 4f": {"electrons_per_atom": 14.0, "centre_eV": -4.2, "lower_mark_eV": -4.6, "upper_mark_eV": -3.9}, "Pd 4d": {"electrons_per_atom": 8.6, "centre_eV": -3.12, "lower_mark_eV": -6.7, "upper_mark_eV": -1.2}, "O 2p": {"electrons_per_atom": 4.9, "centre_eV": -5.04, "lower_mark_eV": -7.2, "upper_mark_eV": -1.7}}, "states_at_the_fermi_level_per_eV_per_atom": 0.14, "mean_states_per_eV_per_atom_in_ranges_from_the_fermi_level": {"−1.5 to 0 eV": 0.51, "−0.3 to 0 eV": 0.2, "0 to 0.3 eV": 0.1, "0 to 1.5 eV": 0.25}, "shares_at_the_fermi_level_percent": {"Pd 4d": 74, "O 2p": 19, "the rest": 7}, "states_at_the_fermi_level_per_eV_per_atom_of_its_element": {"Lu 5d": 0.004, "Lu 4f": 0.001, "Pd 4d": 0.29, "O 2p": 0.054}}, "ground_state": {"method": "r²SCAN", "program": "our DFT code", "energy_above_hull_meV_per_atom": 0, "magnetic_order": "none"}, "notes_on_the_results": {"notes": ["Within 1.5 eV of the Fermi level the density of states, per eV and atom and averaged over about 0.1 eV, is highest (1.52) at the lower end of that range. Within 1.5 eV of the Fermi level it is lowest (0.085) at +0.20 eV.", "The remaining notes are on the crystal's structure and ground state.", "The ground state's bands, in r²SCAN, touch or overlap only slightly, and that functional can close a real gap."]}, "run_times": {"this_property": ["Our DFT code, r²SCAN single point with density of states (16 atoms, 6×6×6 k-mesh, 12×12×12 k-mesh for the density of states): 16 s on 16 vCPUs (AMD EPYC)."]}}